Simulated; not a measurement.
{"formula": "Ir2CuSi", "space_group": "Fm-3m", "property": "plasma frequency and Fermi velocity", "method": {"name": "r²SCAN", "program": "The DFT code and BoltzTraP2 26.3.1", "known_error": "In our tests on 28 metals, its plasma frequencies missed the measured ones by 13% in the median and were mostly too high, most of all in the magnets Fe and FeSn, at 1.7 and 2.6 times the measured."}, "notes": ["BoltzTraP2 interpolated the bands from 145 irreducible k-points. The sums over the Fermi surface are at 300 K, without spin–orbit coupling. The plasma frequency is Drude's, unscreened. All electrons are taken to have one mean free path λ, which isn't calculated. Correlations that make electrons heavier are left out."], "values": {"plasma_frequency_eV": 6.2, "rms_fermi_velocity_1e5_m_per_s": 8.2, "resistivity_times_mean_free_path_1e-16_ohm_m2": 10.8}, "structure": {"cell": {"a": 5.88}, "sites": [["Ir", "8c", 0.25, 0.25, 0.25], ["Cu", "4a", 0, 0, 0], ["Si", "4b", 0.5, 0.5, 0.5]], "relaxed_in": "r²SCAN", "starting_structure": "a calculated one from the Alexandria database"}, "ground_state": {"method": "r²SCAN", "program": "dft", "energy_above_hull_meV_per_atom": 67, "magnetic_order": "none"}, "notes_on_the_results": {"notes": ["On their own k-mesh, these sums have 0.28 states per eV and atom at the Fermi level."]}, "run_times": {"this_property": ["r²SCAN single point with band energies, 3 runs (4 atoms, 1,024 k-points): from 6 s (bands at 56 k-points) to 11 s (bands at 320 k-points) on 4 vCPUs (AMD EPYC), summing to 24 s.", "BoltzTraP2, band interpolation and Boltzmann transport, 2 runs (4 atoms, 3 bands): 9 s (145 irreducible k-points) and 10 s (56 irreducible k-points) on 4 vCPUs (Intel Xeon).", "Together these used 2.9 vCPU-minutes."]}}